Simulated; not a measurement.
{"formula": "Y6RhZn5", "space_group": "Cmmm", "property": "relaxed structure and formation energy", "method": {"name": "r²SCAN", "program": "dft", "known_error": "On alloys and other crystals with few anions or none in our tests, it missed measured formation enthalpies by 0.05 eV per atom and volumes by 1.5% on average. Its competing phases and elements may have used any of our builds. Put on one zero, their energies agreed within 0.13 meV per atom in nine of ten, but about one magnetic run in fifty ended in another state."}, "notes": ["A learned potential took the relaxation's first steps, and DFT finished it. No distortion of lower symmetry was looked for, except any that an order of spins or orbitals brings, so the crystal may be unstable against one.", "The hull is built from a list of measured and predicted phases of these elements, in the same method. Most of those were relaxed by a learned potential and then loosely by DFT, which in a few left the potential's cell as it was.", "In our tests the cohesive energies of 22 transition metals missed by 0.4 eV per atom on average, and a compound carries its elements' errors in proportion.", "The states at the Fermi level are averaged over about 0.1 eV.", "A label such as Y1 counts that element's sites, in the structure's order.", "The formation energy is relative to hcp Y (ferromagnetic in r²SCAN, unlike the real metal; the moments lower that metal by about 40 meV per Y atom), fcc Rh and hcp Zn.", "Our list of phases has no other structure of this formula, so none was compared."], "values": {"formation_energy_eV_per_atom": -0.48, "energy_above_hull_meV_per_atom": 0, "cohesive_energy_eV_per_atom": 3.61, "band_gap_eV": 0.0, "states_at_fermi_level_per_eV_per_atom": 0.64, "unenhanced_sommerfeld_coefficient_mJ_per_K2_per_mol_of_atoms": 1.5, "density_g_per_cm3": 6.04, "volume_Å3_per_atom": 22.07, "magnetic_order": "none", "dimensions_of_bonding": 3, "is_polar": false, "nearest_neighbours_Å": {"Y–Rh": 2.99, "Y–Zn": 3.02}, "neighbours": {"Y1": "2 Rh at 3.03 Å, 6 Zn (2 at 3.09, 2 at 3.10 and 2 at 3.11 Å) and 6 Y (1 at 3.43, 4 at 3.49 and 1 at 3.64 Å)", "Y2": "1 Rh at 2.99 Å, 7 Zn at 3.02 to 3.10 Å and 6 Y at 3.48 to 3.62 Å", "Rh": "8 Y (4 at 2.99 and 4 at 3.03 Å) and 6 Zn (2 at 3.53 and 4 at 3.60 Å)", "Zn1": "8 Y (4 at 3.02 and 4 at 3.09 Å) and 2 Rh at 3.53 Å", "Zn2": "8 Y (2 at 3.02, 4 at 3.05 and 2 at 3.10 Å)", "Zn3": "8 Y (4 at 3.08, 2 at 3.10 and 2 at 3.11 Å)"}, "shortest_distances_of_other_pairs_Å": {"Zn–Zn": 3.41}, "lowest_mixture_of_other_formulas": [{"formula": "YZn", "space_group": "Pm-3m", "share_of_atoms": 0.611, "formation_energy_eV_per_atom": -0.385, "structure_is_from": "the Materials Project"}, {"formula": "Y5Rh3", "space_group": "P4/ncc", "share_of_atoms": 0.222, "formation_energy_eV_per_atom": -0.737, "structure_is_by_analogy": true}, {"formula": "YZn2", "space_group": "Imma", "share_of_atoms": 0.167, "formation_energy_eV_per_atom": -0.453, "structure_is_by_analogy": true}], "energy_above_that_mixture_meV_per_atom": -5}, "structure": {"cell": {"a": 5.001, "b": 14.984, "c": 7.069}, "sites": [["Y", "4k", 0, 0, 0.2427], ["Y", "8n", 0, 0.3375, 0.2464], ["Rh", "2b", 0.5, 0, 0], ["Zn", "2c", 0.5, 0, 0.5], ["Zn", "4i", 0, 0.1725, 0], ["Zn", "4j", 0, 0.1686, 0.5]], "relaxed_in": "r²SCAN", "before_relaxation": {"source": "a calculated one from the Alexandria database", "space_group": "Cmmm", "cell": {"a": 5.027, "b": 15.059, "c": 7.104}, "sites": [["Y", "4k", 0, 0, 0.2425], ["Y", "8n", 0, 0.3375, 0.2466], ["Rh", "2b", 0.5, 0, 0], ["Zn", "2c", 0.5, 0, 0.5], ["Zn", "4i", 0, 0.1736, 0], ["Zn", "4j", 0, 0.1684, 0.5]]}}, "notes_on_the_results": {"notes": ["The relaxed crystal is itself among the listed phases, one from Alexandria.", "No lower state came from starting with parallel or opposed spins."]}, "run_times": {"relaxation_and_ground_state": ["The learned potential PET-MAD, first guess at the structure, which DFT may not use (12 atoms): 15 s on 4 vCPUs (AMD EPYC).", "r²SCAN single point, 9 runs (12 atoms): from 16 s (144 k-points, light settings) to 49 s (144 k-points, spin-polarised, light settings) on 4 vCPUs (AMD EPYC), summing to 4.7 min.", "r²SCAN single point, 3 runs (spin-polarised, light settings): from 14 s (12 atoms, 144 k-points) to 23 s (24 atoms, 72 k-points) on 16 vCPUs (AMD EPYC), summing to 53 s.", "r²SCAN relaxation (12 atoms, 144 k-points, 4 steps): 13 s on 16 vCPUs (AMD EPYC).", "r²SCAN single point with band energies (12 atoms, 162 k-points, bands at 190 k-points): 23 s on 16 vCPUs (AMD EPYC).", "Together these used 43 vCPU-minutes."]}}